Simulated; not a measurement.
{"formula": "RhPb", "space_group": "P6/mmm", "property": "relaxed structure and ground state", "method": {"name": "RPBE", "program": "dft", "in_general": "The crystal is relaxed with density functional theory in a plane-wave PAW code, using RPBE, a GGA functional, with spin. DFT starts from a learned potential's guess (PET-MAD or PET-OMat) where that lies near the starting structure, and from the starting structure too where the guess goes far. A few collinear magnetic orders are tried wherever a moment survives, and the relaxation keeps the starting symmetry unless such an order lowers it. All this is at 0 K, for perfectly ordered crystals, without zero-point energy, spin–orbit coupling, a Hubbard U or long-range dispersion forces."}, "structure": {"cell": {"a": 5.8, "c": 4.559}, "sites": [["Rh", "3f", 0.5, 0, 0], ["Pb", "1a", 0, 0, 0], ["Pb", "2d", "1/3", "2/3", 0.5]], "relaxed_in": "RPBE", "starting_structure": "a measured one from the Crystallography Open Database", "before_relaxation": {"space_group": "P6/mmm", "cell": {"a": 5.678, "c": 4.428}, "sites": [["Rh", "3f", 0.5, 0, 0], ["Pb", "1a", 0, 0, 0], ["Pb", "2d", "1/3", "2/3", 0.5]]}}, "values": {"volume_Å3_per_atom": 22.13, "density_g_per_cm3": 11.63, "formation_energy_eV_per_atom": -0.064, "band_gap_eV": 0.0, "magnetic_order": "none"}, "measured": ["Measured at an unlisted temperature: a = 5.678 Å and c = 4.428 Å (Zeitschrift für Metallkunde 63, 751, 1972; COD 1537877). The relaxed volume is 7.4% larger."], "notes_on_the_results": {"notes": ["Relaxed RhPb: space group P6/mmm, 6 atoms in the primitive cell, 22.13 Å³ per atom, 11.63 g/cm³", "Neighbours: Rh has 6 Pb (4 at 2.83 and 2 at 2.90 Å) and 4 Rh at 2.90 Å. Pb1 has 6 Rh at 2.90 Å. Pb2 has 6 Rh at 2.83 Å and 3 Pb at 3.35 Å.", "Formation energy: −0.064 eV per atom, from fcc Rh (space group Fm-3m) and fcc Pb (space group Fm-3m).", "Magnetism: no moments. No lower state came from starting with parallel spins.", "Band gap (RPBE): none, so it is a metal. The density of states at the Fermi level, averaged over about 0.1 eV, is 0.37 per eV per atom."]}, "run_times": {"this_calculation": ["RPBE single point, 5 runs (6 atoms): from 6 s (80 k-points, spin-polarised) to 8 s (891 k-points) on 4 vCPUs (AMD EPYC), summing to 33 s.", "RPBE relaxation (6 atoms, 441 k-points, 5 steps): 14 s on 4 vCPUs (AMD EPYC).", "RPBE single point with band energies (6 atoms, 441 k-points, bands at 166 k-points): 13 s on 4 vCPUs (AMD EPYC).", "Together these used 4.0 vCPU-minutes."]}}